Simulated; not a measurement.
{"formula": "CsYGeCl6", "space_group": "P312", "property": "Bader charges", "method": {"name": "r²SCAN+rVV10, with Bader's analysis of the density", "program": "our DFT code", "known_error": "In our tests on over 100 crystals, our DFT code's and VASP's mean charges of an element differed by 0.01 e in the median, and by about 0.3 e at most, in perchlorates, where our DFT code's match a calculation with all the electrons."}, "notes": ["A Bader charge is not an oxidation state: in a salt it's usually smaller, and in an alloy it also counts how the atoms share the space.", "Our own script averages the atoms' charges, and gives any maximum of the density on a bond between two like atoms of a non-metal or metalloid to those atoms.", "The remaining notes are on the crystal's structure and ground state.", "The gap of a halide in r²SCAN+rVV10 is typically 25 to 35% too narrow, by our tests."], "values": {"mean_charges_e": {"Cs": 0.9, "Y": 2.18, "Ge": 1.2, "Cl": -0.71}, "mean_basin_volumes_Å3": {"Cs": 39.4, "Y": 14.0, "Ge": 16.3, "Cl": 34.7}}, "structure": {"cell": {"a": 6.913, "c": 7.523}, "sites": [["Cs", "1a", 0, 0, 0], ["Y", "1d", "1/3", "2/3", 0.5], ["Ge", "1f", "2/3", "1/3", 0.5], ["Cl", "6l", 0.0023, 0.3766, 0.2983]], "relaxed_in": "r²SCAN+rVV10", "starting_structure": "a calculated one from the Alexandria database"}, "ground_state": {"method": "r²SCAN+rVV10", "program": "our DFT code", "energy_above_hull_meV_per_atom": 63, "magnetic_order": "none"}, "notes_on_the_results": {"notes": ["The basins leave out 11% of the cell, where the density is under 0.001 electrons per bohr³."]}, "run_times": {"this_property": ["Our DFT code, r²SCAN+rVV10 single point with Bader charges (9 atoms, 150 k-points): 36 s on 4 vCPUs (Intel Xeon)."]}}